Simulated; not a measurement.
{"formula": "SrTeS3", "space_group": "P2_1/m", "property": "effective masses", "method": {"name": "r²SCAN+rVV10 without spin–orbit coupling or phonons, as the bare bands' conductivity masses, averaged over each edge's carriers at 300 K", "program": "The DFT code and BoltzTraP2 26.3.1", "known_error": "In our tests against HSE06 with spin–orbit coupling, r²SCAN's mean masses were 8% off for the electrons of 12 semiconductors and 13% off for the holes of nine, which were mostly too light."}, "notes": ["A carrier's mass is the harmonic mean over directions.", "The distance to the next band is the least at one k-point, among the states within 0.1 eV of the edge.", "Spin–orbit coupling on its heavy atoms can change the masses markedly.", "Coordinates of k are in the reciprocal axes of the conventional cell.", "The remaining notes are on the crystal's structure and ground state.", "Without spin–orbit coupling, a narrow gap in r²SCAN+rVV10 of a compound of Sb, Te, Hg or Tl can be too wide as well as too narrow."], "caution": "The crystal's structure or ground state is in some doubt; see the notes after the results.", "values": {"electron_mass_mₑ": 0.26, "electron_masses_by_direction_mₑ": {"along b": 0.14, "at 6° from [10−1]": 0.37, "at 10° from [101]": 0.65}, "electron_density_of_states_mass_mₑ": 0.29, "effective_density_of_conduction_states_at_300_K_per_cm3": 4e+18, "conduction_bottom_at": "zone-boundary point k = (0.5, 0, 0)", "distance_to_the_next_conduction_band_eV": 0.83, "hole_mass_mₑ": 0.75, "hole_masses_by_direction_mₑ": {"at 11° from [10−1]": 0.51, "at 15° from [101]": 0.76, "along b": 1.4}, "hole_density_of_states_mass_mₑ": 1.0, "effective_density_of_valence_states_at_300_K_per_cm3": 2.6e+19, "valence_top_at": "zone-boundary point k = (0.5, 0, 0)", "distance_to_the_next_valence_band_eV": 0.6}, "structure": {"cell": {"a": 7.777, "b": 3.961, "c": 8.25, "beta": 98.22}, "sites": [["Sr", "2e", 0.1599, 0.25, 0.2881], ["Te", "2e", 0.672, 0.25, 0.1709], ["S", "2e", 0.1185, 0.25, 0.9054], ["S", "2e", 0.5627, 0.25, 0.7941], ["S", "2e", 0.8179, 0.25, 0.4418]], "relaxed_in": "r²SCAN+rVV10", "starting_structure": "a calculated one from the Alexandria database"}, "ground_state": {"method": "r²SCAN+rVV10", "program": "dft", "energy_above_hull_meV_per_atom": 109, "magnetic_order": "none"}, "notes_on_the_results": {"notes": ["The remaining notes are on the crystal's structure and ground state.", "The crystal lies 109 meV per atom above another structure of this formula, one built by analogy with a form of SrSnS₃, in space group P2_12_12_1."]}, "run_times": {"this_property": ["r²SCAN+rVV10 single point with band energies, 6 runs (10 atoms, 90 k-points): from 8 s (bands at 64 k-points) to 19 s (bands at 270 k-points) on 16 vCPUs (Intel Xeon), summing to 88 s.", "BoltzTraP2, band interpolation and Boltzmann transport (10 atoms, 2 bands, 644 irreducible k-points): 31 s on 4 vCPUs (AMD EPYC).", "Together these used 26 vCPU-minutes."]}}